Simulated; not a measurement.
{"step": "AlH2(N(CH3)2)* → AlH2* + N(CH3)2*", "face": "θ-CuAl₂(101)", "about": "Part of a network of reactions for the thermal atomic layer deposition of CuAl2 on itself. The slab was cut from the crystal at rev-vdW-DF2's lattice (a = 6.044, c = 4.870 Å), and is 6.3 Å thick, with its lowest 42% of atoms held and Al and Cu outermost. In rev-vdW-DF2 its surface energy is 20% above that of the lowest face that was tried, (001), at chemical potentials midway between those of the film's equilibria with its two neighbouring solids. In rev-vdW-DF2's tests of this slab with Cl, CO and an adatom, a finer k-mesh than the energies' moved an energy of adsorption by up to 0.03 eV (2.5%), a wider cell (where the site was the same) by 0.01 eV (1.1%), and more held layers by 0.11 eV (10.4%), where the percentages are of those energies' mean size. By rev-vdW-DF2's static energies this ending would take up more Al even at the film's Al-poor limit, so a lone fragment here binds to a face that would probably be partly covered. The film is taken to be this form of the crystal, though it may grow in another, or be amorphous.", "method": "Plane-wave PAW DFT in our DFT code. rev-vdW-DF2 made the structures and vibrations, from starts that learned potentials proposed, and r²SCAN+rVV10, optB88-vdW and RPBE are single points on those structures. optB88-vdW is close kin to rev-vdW-DF2, so their agreement shows little, and RPBE has no dispersion, so it binds large fragments too weakly. A star marks what is adsorbed. Each fragment is alone in its cell on a clean face, where a film that grows is crowded and rough. Energies are electronic, with no zero-point energy unless they say so. The slab is Al48Cu24, with its lowest 30 atoms held, in a cell of 1.41 nm² by 22.5 Å, with a dipole correction. Its k-mesh is 2×2 shifted for structures and 3×3 shifted for energies, which are extrapolated from a Gaussian smearing of 0.2 eV. Each energy had a search for lower electronic states. rev-vdW-DF2's also tested for a magnet, and the other methods have spin only where it found one. Wavenumbers are with the slab held still, so by the reduced mass the stretch of a bond to one of its atoms is too low, by up to about half where that atom is much the lighter. Reactants and products are each at their lowest found, and apart, from runs that aren't among those timed here. Free molecules and solids were relaxed in rev-vdW-DF2 too, in cells and meshes of their own, and each method has one cutoff for them and the slab. Atoms count as bonded within 1.22 times the sum of their covalent radii plus 0.1 Å, and hollows of different stacking aren't told apart.", "search": "The learned potential PET-MAD began 18 scans and 40 guesses with the bonds half made, and refined the lowest, which it also tried at 24 other places. Another learned potential climbed from 32 copies of the lowest tops. DFT tried 2 of the lowest paths, and a lower one may exist. Moves between sites and conformers are taken to be faster than the step. One calculator jumped between all these structures, which is the likely cause of any warning on its trajectory's energy.", "known_errors": ["Against 15 barriers of small molecules on Ru, Rh, Ir and NiAl, derived from measurements (three are those of functionals that match molecular beams, one of them RPBE), the mean absolute error was 0.41 eV (46% of the mean size) in rev-vdW-DF2, 0.50 (55%) in r²SCAN+rVV10, 0.35 (39%) in optB88-vdW and 0.16 (18%) in RPBE. On average rev-vdW-DF2 put the 7 from the gas 0.56 eV (77%) too low, the 5 splittings on the surface 0.29 eV (31%) too low and the 3 recombinations 0.28 eV (22%) too high. In rev-vdW-DF2, 29 differences between them of over 0.2 eV (0.87 on average) were 58% off, and 86% had the right sign. So rev-vdW-DF2 missed our pass mark (0.2 eV and 25%, with differences under 50% off and 85% right in sign). RPBE met it. Trends between faces are barely tested. No measured case had a halogen, a precursor or a large ligand, or was on Mo or a silicide.", "In all 26 whole reactions that were checked against tabulated enthalpies (of metal halides, carbonyls and RuO₄), all four methods put the way from the gaseous precursor to the film too far uphill, by a mean 1.6 to 1.9 eV a molecule (47% to 57% of the mean size). Their spread doesn't show this error, and how it's shared among the steps is unknown.", "A random 162 steps were searched again on PET-MAD alone, about three times as hard and from another seed. In rev-vdW-DF2 its top was over 0.1 eV lower (about 14% of a typical barrier) in 24, and that much higher in 11. Only 10 of the lower ones were converged saddles that lead to the products, and those were at most 0.5 eV lower.", "As a test of the program alone, VASP made r²SCAN+rVV10 single points on the same structures for 1099 steps of smaller fragments without spin. Its barriers differed from our DFT code's by a mean 0.004 eV (0.6% of their mean size), and by at most 0.03."], "outcome": "The top is a saddle that was converged on DFT's forces, with a negative curvature along its mode. DFT relaxations from its two sides gave the structures before and after it. Those could stop at 0.05 eV/Å, so either may be a shelf and no true minimum.", "top_above_the_reactants_eV": {"rev-vdW-DF2": 0.73, "r²SCAN+rVV10": 0.79, "optB88-vdW": 0.73, "RPBE": 0.62, "range": "0.17 eV, 24% of their mean size (0.06 eV without RPBE)"}, "top_above_the_free_molecule_eV": {"rev-vdW-DF2": -1.27, "r²SCAN+rVV10": -1.59, "optB88-vdW": -1.28, "RPBE": -0.42, "range": "1.17 eV, 103% of their mean size (0.32 eV without RPBE)", "signs": "agree"}, "reaction_energy_eV": {"rev-vdW-DF2": 0.36, "r²SCAN+rVV10": 0.39, "optB88-vdW": 0.41, "RPBE": 0.29, "range": "0.12 eV, 33% of their mean size (0.05 eV without RPBE)", "signs": "agree"}, "rates": {"about": "By transition-state theory, at kT/h over the highest in free energy of the top and the two sides, with no tunnelling, diffusion or count of equivalent paths. Where two fragments meet, a constant is per site, and is to be multiplied by both coverages. The adsorbate's atoms vibrate harmonically on a rigid slab, with imaginary modes and those under 50 cm⁻¹ raised to that, which understates the entropy of what is loosely bound.", "°C": [200, 300, 400], "forward": {"rev-vdW-DF2_zero_point_change_to_the_top_eV": -0.06, "rev-vdW-DF2_prefactor_over_the_top_at_300_°C_per_s": "2.1e+13", "log10_rate_constant_per_s": {"rev-vdW-DF2": [6.1, 7.5, 8.4], "r²SCAN+rVV10": [5.5, 6.9, 7.9], "optB88-vdW": [6.2, 7.5, 8.4], "RPBE": [7.2, 8.4, 9.1], "range": [1.7, 1.5, 1.2], "range_without_RPBE": [0.7, 0.6, 0.5]}}, "backward": {"rev-vdW-DF2_zero_point_change_to_the_top_eV": -0.01, "rev-vdW-DF2_prefactor_over_the_top_at_300_°C_per_s": "9.0e+12", "log10_rate_constant_per_s": {"rev-vdW-DF2": [9.1, 9.8, 10.3], "r²SCAN+rVV10": [8.8, 9.5, 10.0], "optB88-vdW": [9.7, 10.3, 10.7], "RPBE": [9.5, 10.2, 10.6], "range": [0.9, 0.8, 0.7], "range_without_RPBE": [0.9, 0.8, 0.7]}}, "from_the_gas": {"about": "Of an ideal gas that is trapped at every collision, and then either leaves or takes this step, on 15 sites a nm².", "collisions_per_site_and_s_at_10_Pa": [9400.0, 8600.0, 7900.0], "log10_chance_per_collision": {"rev-vdW-DF2": [0.0, 0.0, 0.0], "r²SCAN+rVV10": [0.0, 0.0, 0.0], "optB88-vdW": [0.0, 0.0, 0.0], "RPBE": [-0.4, -0.9, -1.3], "range": [0.4, 0.9, 1.3], "range_without_RPBE": [0.0, 0.0, 0.0]}}}, "in_rev-vdW-DF2": {"apart": {"AlH2(N(CH3)2)*": "Al to 2 Al and 1 Cu; N to 1 Al; H to 1 Al", "AlH2*": "Al to 2 Al and 1 Cu; H to 1 Al", "N(CH3)2*": "N to 1 Al and 1 Cu"}, "along_the_path": {"before": {"eV_against_the_top_on_the_structures_mesh": -0.72, "parting_Al1–N6_Å": 1.99, "bonded": "Al to 2 Al and 1 Cu; N to 1 Al; H to 1 Al"}, "top": {"eV_against_the_top_on_the_structures_mesh": 0.0, "parting_Al1–N6_Å": 3.1, "bonded": "Al to 3 Al and 1 Cu; N to 1 Al; H to 1 Al"}, "after": {"eV_against_the_top_on_the_structures_mesh": -0.37, "parting_Al1–N6_Å": 4.14, "bonded": "Al to 2 Al and 1 Cu; N to 1 Al and 1 Cu; H to 1 Al"}}, "at_the_top": {"bonds_to_the_slab_Å": {"Al1–Cu(s)": [2.33], "Al1–Al(s)": [2.82, 2.91, 3.06], "N6–Al(s)": [1.84], "H11–Al(s)": [1.84]}, "own_bonds_Å": {"C2–N6": 1.46, "N6–C7": 1.46, "Al1–H11": 1.71, "Al1–H12": 1.59}, "bader_charge_e": -0.48, "bader_charges_e": {"Al1": 1.79, "C2": 0.33, "N6": -1.39, "C7": 0.33}, "work_function_eV": {"clean": 4.6, "with_it": 4.39}, "d_band_centre_of_the_bonded_atoms_when_clean_eV": -3.3, "largest_move_of_a_slab_atom_Å": 0.25, "wavenumbers_cm-1": "158i 67 78 99 147 168 201 227 252 271 288 375 422 466 501 932 1041 1042 1068 1112 1135 1231 1390 1403 1412 1415 1425 1441 1459 1858 2866 2874 2907 2921 2962 2970", "structure_Å": "Al1 0.00 0.00 1.69; C2 2.85 -2.24 2.37; H3 3.46 -3.12 2.67; H4 2.63 -1.66 3.29; H5 3.47 -1.61 1.72; N6 1.62 -2.64 1.70; C7 0.76 -3.45 2.56; H8 -0.18 -3.71 2.05; H9 0.51 -2.90 3.49; H10 1.26 -4.39 2.85; H11 1.27 1.10 1.38; H12 -0.11 -0.32 3.25; Al(s) 1.51 1.04 -0.45; Cu(s) -0.59 -0.65 -0.46; Al(s) -1.87 1.47 0.02; Al(s) 1.17 -2.24 -0.04"}}, "notes": ["No barrier was sought between the gas and its adsorbed state."], "run_times": ["a search for a fragment's poses with the learned potential PET-MAD (84 atoms): 393 s on 16 vCPUs (Intel Xeon).", "a search for a step's saddles with the learned potential PET-MAD (84 atoms): 673 s on 16 vCPUs (AMD EPYC).", "rev-vdW-DF2 search for a saddle and its ends in our DFT code, with the learned potential PET-MAD choosing the steps (84 atoms): 357 s on 16 vCPUs (AMD EPYC).", "rev-vdW-DF2 relaxation of a slab in our DFT code (72 atoms): 53 s on 16 vCPUs (Intel Xeon).", "rev-vdW-DF2 single point on a slab in our DFT code, with a search for lower electronic states, 3 runs (72 to 84 atoms): 18 to 276 s each on 16 vCPUs (AMD EPYC, Intel Xeon).", "r²SCAN+rVV10 single point on a slab in our DFT code, with a search for lower electronic states, 2 runs (72 to 84 atoms): 152 to 217 s each on 16 vCPUs (Intel Xeon).", "optB88-vdW single point on a slab in our DFT code, with a search for lower electronic states, 2 runs (72 to 84 atoms): 28 to 54 s each on 16 vCPUs (AMD EPYC, Intel Xeon).", "RPBE single point on a slab in our DFT code, with a search for lower electronic states, 2 runs (72 to 84 atoms): 21 to 43 s each on 16 vCPUs (AMD EPYC, Intel Xeon).", "searches for saddles and their ends with a learned potential, and not DFT (84 atoms): 21 s on one shared H100.", "rev-vdW-DF2 force constants of an adsorbate by finite differences in our DFT code, 2 runs (84 atoms): 410 to 726 s each on 16 vCPUs (AMD EPYC, Intel Xeon)."]}